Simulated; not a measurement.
{"formula": "Au3(AsF6)2F6", "space_group": "P2_1/c", "property": "electric field gradients and quadrupole couplings", "method": {"name": "r²SCAN+rVV10", "program": "dft", "known_error": "These runs use the DFT code's usual PAW data, as the ground state did."}, "notes": ["The gradients are for atoms at rest. Vzz is the tensor's principal value of largest size. A coupling is the size of eQVzz/h, for the isotope's tabulated quadrupole moment Q (Stone, IAEA, INDC(NDS)-0833, 2021). A site's number counts its element's sites in the structure's order.", "Spin–orbit coupling is left out, which can move the gradients at and beside Au. In our tests it moved some heavy elements' by next to nothing, and Bi's in Bi₂Se₃ by over half.", "The gradients are those of the magnetic state, whose order, uneven filling of the orbitals or slight distortion can give a site a gradient or an asymmetry that the structure's symmetry forbids. Where it makes a site's atoms differ, the largest is given. An NQR line leaves out the hyperfine field of that order, which would split it.", "The remaining notes are on the crystal's structure and ground state.", "Without a U, the gap in r²SCAN+rVV10 of a compound with moments on an open d shell can be several times too narrow.", "With spin–orbit coupling a gap in r²SCAN+rVV10 is usually too narrow, so it needn't be nearer the real one than the gap without.", "r²SCAN+rVV10 can choose the wrong magnetic order, or give one to a crystal that really has none."], "caution": "The crystal's structure or ground state is in some doubt; see the notes after the results.", "values": {"sites": {"Au1": {"Vzz_1e21_V_per_m2": -24.6, "asymmetry": 0.21, "Vzz_axis": "at 87° to its shortest bond (to F)", "isotope": "197Au", "quadrupole_coupling_size_MHz": 326, "highest_NQR_line_MHz": 164}, "Au2": {"Vzz_1e21_V_per_m2": -31.1, "asymmetry": 0.06, "Vzz_axis": "at 90° to its shortest bond (to F)", "isotope": "197Au", "quadrupole_coupling_size_MHz": 411, "highest_NQR_line_MHz": 206}, "As": {"Vzz_1e21_V_per_m2": 9.19, "asymmetry": 0.21, "isotope": "75As", "quadrupole_coupling_size_MHz": 69.1, "highest_NQR_line_MHz": 34.8}, "F1": {"Vzz_1e21_V_per_m2": 28.9, "asymmetry": 0.09}, "F2": {"Vzz_1e21_V_per_m2": 20.2, "asymmetry": 0.7}, "F3": {"Vzz_1e21_V_per_m2": 21.8, "asymmetry": 0.6}, "F4": {"Vzz_1e21_V_per_m2": 20.8, "asymmetry": 0.07}, "F5": {"Vzz_1e21_V_per_m2": 23.3, "asymmetry": 0.25}, "F6": {"Vzz_1e21_V_per_m2": 21.1, "asymmetry": 0.04}, "F7": {"Vzz_1e21_V_per_m2": 21.7, "asymmetry": 0.07}, "F8": {"Vzz_1e21_V_per_m2": 20.7, "asymmetry": 0.03}, "F9": {"Vzz_1e21_V_per_m2": 21.3, "asymmetry": 0.12}}}, "structure": {"cell": {"a": 8.798, "b": 8.215, "c": 9.839, "beta": 119.98}, "sites": [["Au", "2a", 0, 0, 0], ["Au", "4e", 0.1706, 0.1617, 0.3755], ["As", "4e", 0.3619, 0.6253, 0.2245], ["F", "4e", 0.0996, 0.2184, 0.6901], ["F", "4e", 0.1421, 0.5316, 0.7505], ["F", "4e", 0.1989, 0.1371, 0.9928], ["F", "4e", 0.1863, 0.6263, 0.2576], ["F", "4e", 0.2146, 0.0267, 0.5592], ["F", "4e", 0.2546, 0.7293, 0.5808], ["F", "4e", 0.4439, 0.0419, 0.8415], ["F", "4e", 0.4774, 0.7363, 0.8686], ["F", "4e", 0.486, 0.105, 0.3349]], "relaxed_in": "r²SCAN+rVV10", "starting_structure": "a guess, made by putting other elements into another crystal's structure, and relaxing or resizing it with learned potentials"}, "ground_state": {"method": "r²SCAN+rVV10", "program": "dft", "energy_above_hull_meV_per_atom": 0, "magnetic_order": "antiferromagnetic"}, "notes_on_the_results": {"notes": ["By Löwdin's projections in the DFT code, Au1's d orbitals hold 9.21 electrons, and dxy + dx²−y² − (dxz + dyz)/2 − dz² is −0.62, with z along the axis of Vzz; Au2's d orbitals hold 8.82 electrons, and dxy + dx²−y² − (dxz + dyz)/2 − dz² is −0.91, with z along the axis of Vzz. These counts move charge from anions to cations, so they compare only between sites with like neighbours, and to about 0.03 electron. A positive imbalance makes Vzz more positive, but uneven p orbitals, which aren't counted, often outweigh it.", "The gradient at Au1 and Au2 is less sure than the known error says. Those of linear gold(I) were 11 to 38% too small, and those of square-planar gold(III) up to 1.9 mm/s off, most of all where the measured one is near zero.", "The remaining notes are on the crystal's structure and ground state.", "The ground state's band edges weren't searched for again with spin–orbit coupling, so its gap with that may be too wide."]}, "run_times": {"this_property": ["r²SCAN+rVV10 single point with electric field gradients (46 atoms, 72 k-points, spin-polarised): 3.6 min on 16 vCPUs (Intel Xeon).", "r²SCAN+rVV10 single point (46 atoms, 72 k-points, spin-polarised): 3.0 min on 16 vCPUs (AMD EPYC).", "Together these used 1.8 vCPU-hours."]}}